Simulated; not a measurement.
{"material": "amorphous Sb₂₀As₁₀Se₅₃Te₁₇", "nominal_atomic_percent": {"As": 10.0, "Sb": 20.0, "Se": 53.0, "Te": 17.0}, "how_its_cells_were_made": "A learned potential (a NEP) cooled 6 melts of about 100 atoms (starting temperature 1200 K) at 0.7 K/ps, under 0.3 GPa, and another, PET-MAD, annealed them. VASP, in r²SCAN+rVV10 without spin, then relaxed each glass's atoms and volume at 0 K. The melts were cooled under a load, which was chosen to bring six trial glasses near their measured densities. So fast a quench leaves more disorder than a real glass has, and the composition may really crystallise or unmix.", "cell": "Number 2 of 6. One cell's values scatter about the glass's.", "atoms_in_the_cell": {"As": 10, "Sb": 20, "Se": 53, "Te": 17}, "structure": {"method": "A learned potential's quench, last relaxed in r²SCAN+rVV10 by our DFT code.", "cubic_cell_side_angstrom": 14.624, "positions_angstrom": {"As": [[13.74, 6.94, 6.35], [5.76, 8.86, 7.24], [0.36, 10.46, 4.15], [11.11, 8.78, 8.17], [12.42, 12.75, 1.4], [6.76, 11.87, 5.06], [0.2, 12.1, 11.93], [9.52, 13.05, 3.25], [7.88, 1.94, 9.69], [8.95, 0.18, 7.0]], "Sb": [[11.8, 1.29, 8.76], [5.03, 2.59, 7.02], [0.33, 8.75, 0.91], [0.52, 0.5, 9.64], [1.13, 3.99, 7.03], [9.87, 10.69, 14.28], [3.45, 12.45, 5.6], [3.99, 9.99, 1.71], [4.16, 0.33, 10.15], [5.61, 9.97, 10.84], [4.6, 0.93, 14.26], [6.95, 8.26, 0.39], [11.64, 7.21, 11.78], [7.32, 4.31, 4.0], [9.05, 7.25, 5.64], [13.14, 11.47, 7.24], [4.97, 4.15, 10.69], [7.61, 13.15, 11.73], [0.91, 14.59, 0.27], [10.41, 5.91, 2.17]], "Se": [[5.28, 10.93, 8.4], [1.73, 8.61, 3.35], [7.85, 11.31, 3.02], [9.94, 4.36, 4.23], [11.25, 12.08, 12.72], [10.36, 2.14, 6.79], [13.94, 0.77, 7.3], [5.8, 10.48, 14.4], [7.48, 13.24, 14.37], [9.06, 7.93, 3.08], [5.65, 0.23, 8.02], [3.25, 14.16, 1.37], [4.9, 10.29, 4.9], [7.06, 2.12, 5.32], [13.48, 4.62, 5.59], [2.32, 13.52, 8.76], [1.86, 12.29, 3.52], [5.02, 7.6, 2.06], [11.58, 9.73, 5.99], [11.62, 10.55, 1.7], [6.41, 7.67, 9.44], [12.83, 13.03, 3.82], [12.46, 7.2, 3.19], [5.05, 12.71, 11.5], [3.09, 3.0, 9.24], [12.65, 1.94, 3.67], [6.87, 3.98, 8.8], [14.0, 3.92, 9.08], [0.5, 6.17, 0.51], [5.81, 2.28, 1.49], [8.1, 10.58, 11.3], [2.93, 1.26, 5.48], [6.12, 7.02, 12.89], [13.74, 9.07, 12.87], [8.3, 0.43, 2.83], [11.93, 5.27, 13.5], [8.03, 9.46, 6.67], [10.27, 8.07, 13.82], [1.32, 6.6, 7.35], [0.01, 12.16, 0.64], [0.81, 10.29, 6.5], [2.48, 9.47, 14.28], [12.07, 6.56, 8.03], [13.48, 13.21, 10.23], [5.31, 13.73, 4.34], [1.78, 13.86, 12.46], [1.68, 10.87, 10.38], [9.41, 6.49, 10.45], [6.75, 6.08, 5.83], [9.85, 13.01, 5.66], [12.85, 9.98, 9.32], [6.48, 1.59, 11.59], [10.3, 13.75, 8.75]], "Te": [[3.33, 5.09, 4.94], [9.93, 3.06, 11.02], [3.43, 5.2, 0.41], [3.11, 2.81, 3.51], [13.47, 3.47, 12.49], [14.62, 0.16, 3.71], [8.06, 5.28, 12.22], [1.15, 8.55, 11.53], [14.5, 5.6, 3.08], [6.15, 4.49, 0.17], [9.1, 0.56, 0.35], [0.45, 5.55, 10.66], [10.47, 0.38, 12.08], [2.67, 2.95, 13.48], [13.21, 3.42, 1.73], [4.06, 6.65, 9.5], [12.38, 1.27, 13.94]]}}, "density": {"method": "The volume that VASP's r²SCAN+rVV10 gave after the learned potential's quench.", "known_error": "It was about 4% under the measured density in 32 chalcogenide glasses and films.", "g_per_cm3": 5.07}, "thermal_conductivity": {"method": "Calculated by the harmonic theory of Allen and Feldman, in r²SCAN+rVV10 without spin, by our plane-wave PAW DFT code. That relaxed the cell's atoms again at its volume, to 0.003 eV/Å, and found its force constants by perturbation theory, at 300 eV and Γ. They were interpolated to 4×4×4 wavevectors. The long-ranged forces of the Born charges are left out in this cell, where the filled and empty levels at that k-point, which may be a defect's, lie within 0.5 eV, and the levels there are smeared by 0.05 eV. A mode's diffusivity sums its couplings to the others by the heat flux, and we gave that sum's delta function a Gaussian's standard deviation of 0.31 meV, which is four spacings of the lower half of the modes. The modes have Bose–Einstein statistics, and the structure is frozen at every temperature. Anharmonicity, the long free paths of sound waves, any electrons' heat and a film's interfaces are left out.", "known_error": "It usually reads low, and it failed its check on changes. For about 35 chalcogenide glasses and films at room temperature, it gave a median of about 0.75 of the measured value, and 0.6 to 1.15 for eight in ten. Most bulk selenides read about 0.7, as did Ge₂Sb₂Te₅, the best-measured film, while one laboratory's films and two Te-rich glasses mostly read high. It followed the changes among bulk Ge–Ga–Se glasses, but among like tellurides it did worse than assuming none. Other temperatures are unchecked, and many such glasses soften or crystallise below 600 K.", "at_300_k_w_per_m_k": 0.147, "along_x_y_and_z_at_300_k_w_per_m_k": [0.151, 0.144, 0.144], "by_temperature_w_per_m_k": {"100 K": 0.136, "150 K": 0.142, "200 K": 0.145, "250 K": 0.146, "300 K": 0.147, "400 K": 0.147, "500 K": 0.148, "600 K": 0.148}}, "run_times": ["r²SCAN+rVV10 relaxation, perturbation theory and Allen–Feldman sums in our DFT code (100 atoms): 1,166 s on 16 vCPUs (AMD EPYC)."]}